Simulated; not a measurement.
{"formula": "CaV3O6", "space_group": "P4_2/nmc", "property": "magnetic ground state among collinear orders", "method": {"name": "r²SCAN+U (U = 1 eV on V)", "program": "dft", "known_error": "On oxides and halides with a U in our tests, it told rightly whether a magnet has a net moment or is an antiferromagnet in 158 of 184, missed measured ordered moments by 0.3 μB on average, and gave an order to 10 of 11 that really have none. Its competing phases and elements may have used any of our builds. Put on one zero, their energies agreed within 0.13 meV per atom in nine of ten, but about one magnetic run in fifty ended in another state."}, "notes": ["The moments are spins alone, and a site's is that within a sphere whose radius is about 0.4 of its atom's shortest bond.", "A label such as V1 counts that element's sites, in the structure's order.", "The polarisation is averaged over about 0.1 eV."], "caution": "Some of these results are doubtful; see the notes after them.", "structure": {"origin_choice": 2, "cell": {"a": 7.45, "c": 7.492}, "sites": [["Ca", "4d", 0.25, 0.25, 0.2216], ["V", "2a", 0.75, 0.25, 0.75], ["V", "2b", 0.75, 0.25, 0.25], ["V", "8e", 0, 0, 0], ["O", "8f", 0.0635, 0.9365, 0.25], ["O", "8g", 0.25, 0.0578, 0.9648], ["O", "8g", 0.25, 0.559, 0.5875]], "relaxed_in": "r²SCAN+U (U = 1 eV on V)", "starting_structure": "a calculated one from the Open Quantum Materials Database"}, "values": {"magnetic_order": "ferromagnetic", "kind_of_order_is_decided_in_this_method": true, "net_moment_μB_per_formula_unit": 5.0, "magnetisation_T": 0.56, "site_moments_μB": {"V1": 1.6, "V2": 1.23, "V3": 1.29, "O1": -0.03, "O2": -0.05}, "spin_polarisation_at_fermi_level_percent": 100, "whole_band_gap_of_the_insulating_spin_eV": 3.73, "list_of_orders": [{"order": "parallel spins", "energy_meV_per_magnetic_atom": 0}, {"order": "spins opposed in half of the V1–V3 pairs at 3.23 Å, none of the V3–V3 pairs at 3.73 Å, half of the V1–V2 pairs at 3.75 Å and none of the V3–V3 pairs at 3.75 Å", "energy_meV_per_magnetic_atom": 5.3}, {"order": "spins opposed in all of the V1–V3 pairs at 3.23 Å, none of the V3–V3 pairs at 3.73 Å, all of the V1–V2 pairs at 3.75 Å and none of the V3–V3 pairs at 3.75 Å", "energy_meV_per_magnetic_atom": 10.8}, {"order": "spins opposed in half of the V1–V3 pairs at 3.23 Å, all of the V3–V3 pairs at 3.73 Å, none of the V1–V2 pairs at 3.75 Å and all of the V3–V3 pairs at 3.75 Å", "energy_meV_per_magnetic_atom": 92}]}, "ground_state": {"method": "r²SCAN+U", "program": "dft", "energy_above_hull_meV_per_atom": 44}, "notes_on_the_results": {"notes": ["By their coarse meshes of k-points, the list's energies can be several meV off.", "The pairs that O bridges at over 140° are V–O–V at 3.73 Å (150°) and 3.75 Å (141°).", "This is the lowest state found from 17 collinear starts. The list's distances and energies, per V, are from rougher runs with fewer k-points, on the structure relaxed from parallel spins. With the two compared states relaxed and with the full k-points, the best other state of short period (spins opposed in all of the V1–V3 pairs at 3.23 Å, none of V3–V3 at 3.73 Å, all of V1–V2 at 3.75 Å and none of V3–V3 at 3.75 Å) lies 10.7 meV per V higher. An order that turns over less often, as with two layers up and two down, or unevenly, as with one spin in four, lies closer to parallel spins, at +5.2 meV per V with the full k-points, but isn't counted as the best other state. The list leaves out further states, from +29 up.", "The electrons with a U may settle in several states, and this is the lowest that a search found in this cell.", "It is a half-metal, with its gap in the minority spin.", "The crystal comes out as a metal with its U, which suits insulators: a U favours moments, and an order of charges or orbitals that would open a gap can be missed."]}}